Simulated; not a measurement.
{"series": "NH3* + Cl* → NH2* + HCl* on Mo(321)", "what_changes": "the layer that covers the face", "about": "These values are gathered from the members' own records, and the series may have further members that aren't given here. A pair of members is compared in the methods that have both. The methods disagree on it if two put it in opposite orders, each by more than any stated margin, and it's otherwise too close to tell if one is within that margin. Signs are counted likewise. A percentage is null where the mean size is within the margin. Agreement between methods doesn't show that they're right.", "quantities": [{"quantity": "the top above the reactants, in eV", "methods_and_checks": ["Plane-wave PAW DFT. rev-vdW-DF2 made the structures and vibrations, from starts that learned potentials proposed, and r²SCAN+rVV10, optB88-vdW and RPBE are single points on those structures. optB88-vdW is close kin to rev-vdW-DF2, so their agreement shows little. RPBE has no dispersion, so it binds large fragments too weakly, to the slab and to each other. A star marks what is adsorbed. Energies are electronic, with no zero-point energy unless they say so. PET-MAD ran with D3 dispersion. A covered cell keeps its whole layer, and no barrier to getting through that is counted. Against 15 barriers of small molecules on Ru, Rh, Ir and NiAl, derived from measurements (three are those of functionals that match molecular beams, one of them RPBE), the mean absolute error was 0.41 eV (46% of the mean size) in rev-vdW-DF2, 0.50 (55%) in r²SCAN+rVV10, 0.35 (39%) in optB88-vdW and 0.16 (18%) in RPBE. On average rev-vdW-DF2 put the 7 from the gas 0.56 eV (77%) too low, the 5 splittings on the surface 0.29 eV (31%) too low and the 3 recombinations 0.28 eV (22%) too high. In rev-vdW-DF2, 29 differences between them of over 0.2 eV (0.87 on average) were 58% off, and 86% had the right sign. So rev-vdW-DF2 missed our pass mark (0.2 eV and 25%, with differences under 50% off and 85% right in sign). RPBE met it. Trends between faces are barely tested. No measured case had a halogen, a precursor or a large ligand, or was on Mo or a silicide. That check is of clean faces. Among spectators only two values were checked, water's binding among O on Ru and CO's barrier to burning among O on Rh (with 0.44 of a layer, against the measured 0.5), and the mean absolute error was 0.18 eV (20% of the mean size) in rev-vdW-DF2, 0.33 (37%) in r²SCAN+rVV10, 0.18 (21%) in optB88-vdW and 0.27 (30%) in RPBE. These are too few for a pass."], "members": [{"member": "none", "r²SCAN+rVV10": 2.37, "optB88-vdW": 2.25, "RPBE": 2.36}, {"member": "Cl*, 8 in the cell, or 7.2 a nm²", "note": "Its own record lists doubts. ", "rev-vdW-DF2": 1.96, "r²SCAN+rVV10": 2.06, "optB88-vdW": 2.02, "RPBE": 2.19}]}]}